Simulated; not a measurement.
{"formula": "Zn4Al", "space_group": "I4/m", "property": "electric field gradients and quadrupole couplings", "method": {"name": "r²SCAN", "program": "dft", "known_error": "In our tests on 74 crystals, 83 quadrupole couplings of various elements lay typically 10% from the measured ones, and within 25% four times in five, though small ones can be far off."}, "notes": ["The gradients are for atoms at rest. Vzz is the tensor's principal value of largest size. A coupling is the size of eQVzz/h, for the isotope's tabulated quadrupole moment Q (Stone, IAEA, INDC(NDS)-0833, 2021)."], "caution": "Some of these results are doubtful; see the notes after them.", "structure": {"cell": {"a": 6.157, "c": 3.895}, "sites": [["Zn", "8h", 0.199, 0.4009, 0], ["Al", "2a", 0, 0, 0]], "relaxed_in": "r²SCAN", "starting_structure": "a calculated one from the Alexandria database"}, "values": {"sites": {"Zn": {"Vzz_1e21_V_per_m2": -0.48, "asymmetry": 0.99, "isotope": "67Zn", "quadrupole_coupling_size_MHz": 1.42, "highest_NQR_line_MHz": 0.376}, "Al": {"Vzz_1e21_V_per_m2": 0.05, "asymmetry": 0.01, "Vzz_axis": "along c", "isotope": "27Al", "quadrupole_coupling_size_MHz": 0.179, "highest_NQR_line_MHz": 0.054}}}, "ground_state": {"method": "r²SCAN", "program": "dft", "energy_above_hull_meV_per_atom": 38, "magnetic_order": "none"}, "notes_on_the_results": {"notes": ["At Al, a coarser mesh of k-points changes the gradient by 67%.", "By Löwdin's projections, Al's p orbital along the axis of Vzz holds 1.10 electrons, and the two across it 1.13 each on average. These counts move charge from anions to cations, so they compare only between sites with like neighbours, and to about 0.03 electron. In our tests an imbalance of under 0.2 electron followed the gradient poorly.", "At Zn, a coarser mesh of k-points may change the gradient by up to a quarter, or by 0.04 × 10²¹ V/m² where it is small.", "Where the asymmetry is near 1, Vzz's sign and axis say little.", "The remaining notes are on the crystal's structure and ground state.", "The crystal's relaxation began in space group C2/m with 5 atoms in the primitive cell, and ended within 0.03 Å of the higher symmetry of space group I4/m.", "Another structure of this formula, one from Alexandria in space group R-3m, lies 9 meV per atom below the crystal."]}, "run_times": {"this_property": ["r²SCAN single point with electric field gradients, 2 runs (5 atoms): 5 s (2,592 k-points) and 13 s (5,324 k-points) on 16 vCPUs (AMD EPYC).", "r²SCAN single point (5 atoms, 1,215 k-points): 36 s on 4 vCPUs (Intel Xeon).", "Together these used 7.2 vCPU-minutes."]}}